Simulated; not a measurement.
{"formula": "Fe3Al", "space_group": "I4/mmm", "property": "relaxed structure and formation energy", "method": {"name": "r²SCAN", "program": "dft", "known_error": "On magnetic metals in our tests, it missed measured formation enthalpies by 0.08 eV per atom and volumes by 2% on average. Its competing phases and elements may have used any of our builds. Put on one zero, their energies agreed within 0.13 meV per atom in nine of ten, but about one magnetic run in fifty ended in another state."}, "notes": ["A learned potential took the relaxation's first steps, and DFT finished it. No distortion of lower symmetry was looked for, except any that an order of spins or orbitals brings, so the crystal may be unstable against one.", "The hull is built from a list of measured and predicted phases of these elements, in the same method. Most of those were relaxed by a learned potential and then loosely by DFT, which in a few left the potential's cell as it was.", "In our tests the cohesive energies of 22 transition metals missed by 0.4 eV per atom on average, and a compound carries its elements' errors in proportion.", "The states at the Fermi level are averaged over about 0.1 eV.", "A label such as Fe1 counts that element's sites, in the structure's order.", "The formation energy is relative to ferromagnetic bcc Fe and fcc Al.", "r²SCAN puts the magnetic metals Cr, Fe and Co too low in energy beside many of their compounds, so one that has been made can seem unstable, most of all where that element is among its competing phases. In our tests, the formation energies of CoSb, Co₂P, Zr₂Co, HfCo₂, FeGe, FeSi and Cr₃Si lay about 0.1 to 0.2 eV per atom above measured ones, but those of Pt's alloys with Cr or Fe (CrPt₃, FePt, FePt₃ and Fe₃Pt) lay about as far below.", "r²SCAN can give a metal moments that are too large, or that the real one lacks, and can choose the wrong order."], "values": {"formation_energy_eV_per_atom": -0.157, "energy_above_hull_meV_per_atom": 30, "cohesive_energy_eV_per_atom": 4.55, "band_gap_eV": 0.0, "states_at_fermi_level_per_eV_per_atom": 0.53, "unenhanced_sommerfeld_coefficient_mJ_per_K2_per_mol_of_atoms": 1.25, "density_g_per_cm3": 6.66, "volume_Å3_per_atom": 12.13, "magnetic_order": "ferromagnetic", "kind_of_order_is_decided_in_this_method": true, "net_moment_μB_per_formula_unit": 7.39, "dimensions_of_bonding": 3, "is_polar": false, "nearest_neighbours_Å": {"Fe–Al": 2.52, "Fe–Fe": 2.52}, "neighbours": {"Fe1": "8 Fe at 2.52 Å and 4 Al at 2.75 Å [cuboctahedron]", "Fe2": "8 Fe (4 at 2.52 and 4 at 2.75 Å) and 4 Al at 2.52 Å [cuboctahedron]", "Al": "12 Fe (8 at 2.52 and 4 at 2.75 Å) [cuboctahedron]"}, "shortest_distances_of_other_pairs_Å": {"Al–Al": 3.9}, "lowest_mixture_of_other_formulas": [{"formula": "Fe2Al", "space_group": "P-3m1", "share_of_atoms": 0.5, "formation_energy_eV_per_atom": -0.227, "structure_is_from": "Alexandria"}, {"formula": "Fe5Al", "space_group": "C2/m", "share_of_atoms": 0.5, "formation_energy_eV_per_atom": -0.138, "structure_is_by_analogy": true}], "energy_above_that_mixture_meV_per_atom": 25}, "measured": ["Measured on Fe3Al (Fm-3m): band gap 0 eV (metallic, no gap).", "Measured on Fe3Al (Fm-3m): density 6.72 g/cm³.", "Measured on Fe3Al (Fm-3m): density 6.7 g/cm³.", "Measured on Fe3Al (DO3, Fm-3m): density 6720 kg/m³ (nominal Fe3Al, alloy listed with about 2.5 wt% Cr and 1 wt% Nb).", "Measured on Fe3Al (Fm-3m): formation enthalpy -78 kJ/mol (assessed experimental data).", "Measured on Fe3Al (Fm-3m): saturation moment per atom 1.3 μB."], "structure": {"cell": {"a": 3.896, "c": 6.393}, "sites": [["Fe", "2a", 0, 0, 0], ["Fe", "4d", 0, 0.5, 0.25], ["Al", "2b", 0, 0, 0.5]], "relaxed_in": "r²SCAN", "before_relaxation": {"source": "a calculated one from the Open Quantum Materials Database", "space_group": "I4/mmm", "cell": {"a": 3.697, "c": 6.956}, "sites": [["Fe", "2a", 0, 0, 0], ["Fe", "4d", 0, 0.5, 0.25], ["Al", "2b", 0, 0, 0.5]]}}, "notes_on_the_results": {"notes": ["The crystal lies 30 meV per atom above another structure of this formula, one from our own calculations in space group R-3m. That structure has a formation energy of −0.188 eV per atom and 12.2 Å³ per atom, and is listed with 8 atoms in its primitive cell. On its own mesh of k-points, that structure's gap is zero in r²SCAN.", "Another structure of this formula, one from the Materials Project in space group Fm-3m, lies 16 meV per atom above the crystal."]}, "run_times": {"relaxation_and_ground_state": ["The learned potential PET-OMat, first guess at the structure, which DFT may not use (4 atoms): 8 s on 4 vCPUs (AMD EPYC).", "r²SCAN single point, 13 runs: from 5 s (4 atoms, 864 k-points, light settings) to 15 s (8 atoms, 432 k-points, spin-polarised, light settings) on 4 vCPUs (AMD EPYC), summing to 1.9 min.", "r²SCAN single point, 8 runs (spin-polarised): from 7 s (8 atoms, 432 k-points, light settings) to 21 s (16 atoms, 480 k-points) on 16 vCPUs, summing to 80 s.", "r²SCAN relaxation (4 atoms, 800 k-points, spin-polarised, 7 steps): 18 s on 4 vCPUs (AMD EPYC).", "r²SCAN relaxation, 7 runs (spin-polarised): from 13 s (8 atoms, 432 k-points, 7 steps) to 36 s (8 atoms, 400 k-points, 23 steps) on 16 vCPUs (AMD EPYC), summing to 2.5 min.", "r²SCAN single point (4 atoms, 864 k-points, spin-polarised, light settings): 32 s on 4 vCPUs (AMD EPYC).", "r²SCAN single point with band energies (4 atoms, 17×17×17 k-mesh, bands at 424 k-points, spin-polarised): 12 s on 16 vCPUs (AMD EPYC).", "Together these used 77 vCPU-minutes."]}}